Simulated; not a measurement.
{"formula": "Sm2CuO4", "space_group": "I4/mmm", "property": "dielectric response", "method": {"name": "r²SCAN finite displacements for the vibrations and the Born charges, by forces and Berry phases, and HSE06 perturbation theory for the electronic permittivity, at 0 K, in its magnetic order and averaged over that order's domains", "program": "our DFT code", "known_error": "In our tests of this method on magnetic insulators in which HSE06 gave a value, most of them with a U, the electronic permittivity was typically 5% from the measured one (12 crystals, whose mean errors reached 10%), and the static one typically 7% (15, many measured at room temperature, whose mean errors reached 21%), but no tested crystal had 4f in the core."}, "notes": ["Perturbation theory here doesn't take r²SCAN with spin, so the electronic permittivity is HSE06's, on the same structure.", "The indices and the reflectance, at normal incidence, hold well below the gap and above the vibrations, and the polarisability is by Clausius and Mossotti's relation. A single permittivity is a mean over directions, and the single index and the reflectance follow from the mean electronic permittivity. The principal indices are listed lowest first, and the birefringence is their spread.", "Tensors have x along a and y in the plane of a and b, and a Born tensor is that of the atom at its site's listed position, with a row for each direction of the field. An element's sites are numbered in the structure's order.", "The listed frequencies are harmonic, at Γ and transverse, with each degenerate set given once. Stability away from Γ wasn't calculated.", "The remaining notes are on the crystal's structure and ground state.", "Sm is calculated as trivalent, with its 4f electrons held in the core, so their moment and levels are left out. Its PAW file is pslibrary's, regenerated with an added f projector that was set by agreement with VASP.", "Sm's empty 4f level may really lie below the conduction band, and narrow the gap.", "r²SCAN can choose the wrong magnetic order, or give one to a crystal that really has none."], "caution": "Some of these results are doubtful; see the notes after them.", "structure": {"cell": {"a": 3.906, "c": 12.004}, "sites": [["Sm", "4e", 0, 0, 0.3504], ["Cu", "2a", 0, 0, 0], ["O", "4c", 0, 0.5, 0], ["O", "4d", 0, 0.5, 0.25]], "relaxed_in": "r²SCAN", "starting_structure": "a calculated one from the Materials Project"}, "values": {"static_permittivity": 16.6, "electronic_permittivity": 4.66, "ionic_permittivity": 12.0, "refractive_index": 2.16, "principal_refractive_indices": [1.975, 2.245, 2.245], "birefringence": 0.27, "reflectance_below_the_gap": 0.135, "electronic_polarisability_Å3_per_formula_unit": 12.0, "static_permittivity_tensor": [[18.5, 0, 0], [0, 18.5, 0], [0, 0, 12.9]], "electronic_permittivity_tensor": [[5.04, 0, 0], [0, 5.04, 0], [0, 0, 3.9]], "born_charges_e": [{"site": "Sm", "mean": 3.96, "tensor": [[4.04, 0, 0], [0, 4.04, 0], [0, 0, 3.81]]}, {"site": "Cu", "mean": 1.98, "tensor": [[2.7, 0, 0], [0, 2.7, 0], [0, 0, 0.54]]}, {"site": "O1", "mean": -2.35, "tensor": [[-2.06, 0, 0], [0, -3.16, 0], [0, 0, -1.82]]}, {"site": "O2", "mean": -2.6, "tensor": [[-2.77, 0, 0], [0, -2.77, 0], [0, 0, -2.26]]}], "infrared_active_frequencies_cm-1": [118, 135, 271, 294, 368, 520, 531], "permittivity_that_each_adds": [2.94, 0.46, 2.38, 4.01, 1.19, 0.15, 0.82], "other_optical_frequencies_cm-1": [123, 227, 275, 358, 526], "highest_polar_longitudinal_frequency_cm-1": 649}, "measured": ["The measured static permittivity is 19.5, in the basal plane, at 300 K, by infrared reflectance, on a single crystal (Herr et al., Physical Review B, 1991).", "The measured electronic permittivity is 6.5, in the basal plane, at 300 K, by infrared reflectance, on a single crystal (Herr et al., Physical Review B, 1991).", "A static permittivity can change greatly with temperature where a phonon is soft.", "Measured: highest zone-centre phonon 534 cm⁻¹ (single crystal, 300 K, infrared reflectance)."], "ground_state": {"method": "r²SCAN", "program": "our DFT code", "energy_above_hull_meV_per_atom": 0, "magnetic_order_without_4f_moments": "antiferromagnetic"}, "notes_on_the_results": {"notes": ["Of the 12.0 that the ions add to the mean permittivity, 4.01 comes from the vibration at 294 cm⁻¹ (kinetic energy 80% O and 19% Cu), 2.94 from that at 118 cm⁻¹ (51% Cu, 28% O and 21% Sm) and 2.38 from that at 271 cm⁻¹ (85% O). The polar vibrations' mean frequency, weighted by what each adds and taken over inverse squares, is 191 cm⁻¹.", "The lowest optical vibration's kinetic energy is 51% Cu, 28% O and 21% Sm, and the highest one's 88% O and 12% Cu.", "Where the gap without exact exchange is narrow or closed, as it is here, HSE06's electronic permittivity can be far off.", "Whether it has a gap depends on its magnetic state, since it is a metal in at least one other that was tried.", "The structure's symmetry forbids piezoelectricity.", "For comparison, the crystal was relaxed again and calculated wholly in PBEsol, with a U of 7 eV on Cu. Its volume there is 1.2% smaller. Its gap on the k-mesh is then 0.50 eV. That gives a mean electronic permittivity of 6.67 and a static one of 19.5, with the lowest vibration at 117 cm⁻¹. That relaxation, and any run in PBEsol with phonons or Berry phases, count in this record's times, but not in its values.", "The remaining notes are on the crystal's structure and ground state.", "Without a U, the gap in r²SCAN of a compound with moments on an open d shell can be several times too narrow."]}, "run_times": {"this_property": ["Our DFT code, r²SCAN finite-difference Γ-point phonons with their ground state (14 atoms, 128 k-points, spin-polarised): 8.6 min on 16 vCPUs (AMD EPYC).", "Our DFT code, r²SCAN single point with Berry-phase polarisation, 10 runs (14 atoms, 7×7×7 k-mesh, spin-polarised): 9 to 42 s each on 16 vCPUs, summing to 4.5 min.", "Our DFT code, HSE06 single point (14 atoms, 48 k-points, spin-polarised): 3.6 min on 16 vCPUs (AMD EPYC).", "Our DFT code, HSE06 DFPT permittivity and Born charges with their ground state (14 atoms, 48 k-points, spin-polarised): 13 min on 32 vCPUs (AMD EPYC).", "Our DFT code, PBEsol+U single point, 6 runs (14 atoms, spin-polarised): from 9 s (36 k-points, light settings) to 57 s (256 k-points) on 4 vCPUs (AMD EPYC), summing to 2.3 min.", "Our DFT code, PBEsol+U search for the lowest filling of the orbitals, 2 runs (14 atoms, 3×3×3 k-mesh, spin-polarised, light settings): 10 to 11 s each on 4 vCPUs (AMD EPYC).", "Our DFT code, PBEsol+U relaxation (14 atoms, 120 k-points, spin-polarised, 7 steps): 42 s on 16 vCPUs (AMD EPYC).", "Our DFT code, PBEsol+U single point with band energies (14 atoms, 200 k-points, bands at 128 k-points, spin-polarised): 20 s on 16 vCPUs (AMD EPYC).", "Our DFT code, PBEsol+U single point with band energies, 2 runs (14 atoms, 200 k-points, spin-polarised): 49 s (bands at 34 k-points) and 50 s (bands at 27 k-points) on 4 vCPUs (AMD EPYC).", "Our DFT code, PBEsol+U DFPT Γ-point phonons, permittivity and Born charges with their ground state (14 atoms, 200 k-points, 800-point k-mesh for the field's response in a reduced basis, spin-polarised): 12 min on 16 vCPUs (AMD EPYC).", "Together these used 15 vCPU-hours."]}}